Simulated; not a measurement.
{"property": "how strain changes a point defect's energies", "host": "fluorite-type CoSi2", "formula": "CoSi2", "defect": "C on a site of Si", "symbol": "C_Si", "method": "Plane-wave PAW DFT, in a supercell of 96 sites with 6×6×6 k-points, Methfessel–Paxton smearing of 0.2 eV and the defect's own symmetry, at 0 K and without vibrations, dispersion or spin–orbit coupling. It started on that site and was rattled and relaxed, and no other site was searched. PBEsol relaxed the atoms to 0.005 eV/Å without strain, and to 0.01 at each strain of the series. r²SCAN and RPBE each moved the atoms again, without strain. Each method has its own lattice and elastic constants, and its cutoff's middle is 390 eV in PBEsol, 570 eV in r²SCAN and 390 eV in RPBE. Each relaxed cell was searched for lower electronic states of that symmetry. A strained one starts from the unstrained structure and magnetic order, so another form may come lower under strain. Dipoles come from the stress less the perfect supercell's, averaged over the defect's own symmetry.", "known_error": "On about 4×4×4 k-points the main method (PBEsol, or RPBE in Fe, Co and Ni) missed 63 measured volumes of solutes and vacancies in elemental metals by just over 25% of their mean size on average, with every clear sign right, which narrowly fails a mark that was set beforehand. It was worst in iron and for both vacancies that were checked, whose contractions came out about twice the measured ones. No compound was checked. The series' departures from straight lines depend on the k-mesh, and are unsure.", "definitions": "Strain and stress are positive in tension. The conventional cell's a lies along x and its b in the plane of x and y, and tensors are listed as xx, yy, zz, yz, xz and xy. The elastic dipole is minus the formation energy's slope in the strain, with the atoms' chemical potentials fixed. The relaxation volume is that energy's slope in the pressure, where 1 Å³ is 6.24 meV/GPa. It's the crystal's change of volume at a fixed number of sites. An atom's listed neighbours are only its nearest, and may leave out bonds that are over about a tenth longer. Under biaxial strain the crystal is a film on the named plane with a free face, and under uniaxial stress a bar along the named direction with free sides, both by linear elasticity.", "notes": ["At a biaxial strain of -2% in PBEsol, the defect may have changed its form, as an atom moved 0.41 Å and its energy is 35 meV lower than the stresses account for."], "host_crystal": {"space_group": "Fm-3m", "a_b_c_Å": {"PBEsol": [5.312, 5.312, 5.312], "r²SCAN": [5.315, 5.315, 5.315], "RPBE": [5.391, 5.391, 5.391]}, "volume_per_atom_Å3": {"PBEsol": 12.49, "r²SCAN": 12.51, "RPBE": 13.05}, "bulk_modulus_GPa": {"PBEsol": 194, "r²SCAN": 197, "RPBE": 171}, "elastic_constants_in_PBEsol_GPa": {"C11": 263, "C12": 160, "C44": 96}}, "structure_in_PBEsol": {"point_group_within_0.04_Å": "3m", "in_words": "One C has 4 Co at 1.90 to 1.95 Å, and lies 0.50 Å from a site of Si, which in the perfect crystal has 4 neighbours at a mean 2.30 Å. The host's other largest moves are Co by 0.61 Å, Co by 0.61 Å and Co by 0.61 Å.", "nearest_atoms_Å": ["C 0.00 0.00 0.00", "Co 1.09 -1.09 1.09", "Co -1.30 -0.62 -1.30", "Co -1.30 1.30 0.62", "Co 0.62 1.30 -1.30"]}, "Bader_charges_and_volumes_in_PBEsol": "C -0.87 e and 9.5 Å³; the perfect host's Co -1.17 e and 13.5 Å³; the perfect host's Si +0.58 e and 12.0 Å³", "elastic_dipole_eV": {"PBEsol": [-8.0, -8.0, -8.0, -5.1, 5.1, -5.1], "r²SCAN": [-8.0, -8.0, -8.0, -5.2, 5.2, -5.2], "RPBE": [-7.1, -7.1, -7.1, -4.5, 4.5, -4.5]}, "relaxation_volume_Å3": {"PBEsol": -6.6, "r²SCAN": -6.5, "RPBE": -6.6}, "slopes_of_the_formation_energy": {"meV_per_%_of_biaxial_strain": {"(0 0 1)": {"PBEsol": 63, "r²SCAN": 64, "RPBE": 53}}, "meV_per_%_of_strain_under_uniaxial_stress": {"[1 0 0]": {"PBEsol": 19, "r²SCAN": 20, "RPBE": 16}}}, "agreement_of_the_methods": "Each of the defect's volumes and slopes has 3 methods. Of the 3 that aren't close to zero, they agree on every sign, and their range is a median 17% of the largest size.", "series_in_PBEsol": {"hydrostatic_pressure": {"volume_change_%": [-1.5, 0.0, 1.5], "pressure_GPa": [3.02, 0.0, -2.81], "defect": {"change_in_formation_energy_meV": [-126, 0, 115], "mean_distance_from_C_to_its_4_nearest_Co_Å": [1.932, 1.935, 1.936]}}, "biaxial_strain_on_(0 0 1)": {"strain_%": [-2.0, -1.0, 0.0, 1.0, 2.0], "stress_GPa": [-4.57, -2.27, 0.0, 2.28, 4.63], "volume_change_per_unit_strain": 0.78, "defect": {"change_in_formation_energy_meV": [-197, -65, 0, 60, 110], "mean_distance_from_C_to_its_4_nearest_Co_Å": [1.893, 1.932, 1.935, 1.934, 1.924]}}, "uniaxial_stress_along_[1 0 0]": {"strain_%": [-1.0, 0.0, 1.0], "stress_GPa": [-1.47, 0.0, 1.36], "volume_change_per_unit_strain": 0.24, "defect": {"change_in_formation_energy_meV": [-20, 0, 19], "mean_distance_from_C_to_its_4_nearest_Co_Å": [1.934, 1.935, 1.934]}}}, "run_times": ["PBEsol relaxation, in the DFT code (96 atoms): 48 s on 16 vCPUs (AMD EPYC).", "PBEsol relaxation and search for lower states of the perfect supercell, in the DFT code (96 atoms): 55 s on 16 vCPUs (AMD EPYC).", "PBEsol relaxation and search for lower states, in the DFT code (96 atoms): 272 s on 16 vCPUs (AMD EPYC).", "PBEsol relaxations and searches for lower states under strain of the perfect supercell, in the DFT code, 3 runs (96 atoms): 101 to 382 s each on 16 vCPUs (AMD EPYC).", "PBEsol relaxations and searches for lower states under strain, in the DFT code (96 atoms): 1,073 s on 16 vCPUs (AMD EPYC).", "PBEsol relaxations and searches for lower states under strain, in the DFT code, in which at least one calculation stopped for want of memory, 2 runs (96 atoms): 381 to 394 s each on 16 vCPUs (AMD EPYC).", "PBEsol relaxations and searches for lower states under strain, in the DFT code, 2 runs (96 atoms): 885 to 1,949 s each on 32 vCPUs (AMD EPYC).", "PBEsol relaxation and search for lower states, in the DFT code, in which at least one calculation stopped for want of memory (96 atoms): 460 s on 16 vCPUs (AMD EPYC).", "PBEsol relaxation and search for lower states, in the DFT code (96 atoms): 483 s on 32 vCPUs (AMD EPYC).", "r²SCAN relaxation and search for lower states of the perfect supercell, in the DFT code (96 atoms): 144 s on 16 vCPUs (AMD EPYC).", "r²SCAN relaxation and search for lower states, in the DFT code, in which at least one calculation stopped for want of memory (96 atoms): 1,026 s on 16 vCPUs (AMD EPYC).", "r²SCAN relaxation and search for lower states, in the DFT code (96 atoms): 614 s on 32 vCPUs (AMD EPYC).", "RPBE relaxation and search for lower states of the perfect supercell, in the DFT code (96 atoms): 84 s on 16 vCPUs (AMD EPYC).", "RPBE relaxation and search for lower states, in the DFT code (96 atoms): 421 s on 16 vCPUs (AMD EPYC)."]}